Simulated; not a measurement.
{"formula": "NaCl2F8", "space_group": "C2/c", "property": "magnetic ground state among collinear orders", "method": {"name": "r²SCAN", "program": "dft", "known_error": "On insulators without a U in our tests, it told rightly whether a magnet has a net moment or is an antiferromagnet in 124 of 135, missed measured ordered moments by 0.4 μB on average, and gave an order to 9 of 22 that really have none. Its competing phases and elements may have used any of our builds. Put on one zero, their energies agreed within 0.13 meV per atom in nine of ten, but about one magnetic run in fifty ended in another state."}, "notes": ["The moments are spins alone, and a site's is that within a sphere whose radius is about 0.4 of its atom's shortest bond.", "A label such as F1 counts that element's sites, in the structure's order."], "caution": "Some of these results are doubtful; see the notes after them.", "values": {"magnetic_order": "antiferromagnetic", "kind_of_order_is_decided_in_this_method": false, "net_moment_μB_per_formula_unit": 0.0, "site_moments_μB": {"Cl": [0.13, -0.13], "F1": [0.07, -0.07], "F2": [0.05, -0.05], "F3": [0.06, -0.06], "F4": [0.05, -0.05]}, "list_of_orders": [{"order": "the ground state's order (spins opposed in half of the F1–F1 pairs at 2.94 Å and none of the Cl–Cl pairs at 3.92 Å)", "energy_meV_per_magnetic_atom": -0.1}, {"order": "spins opposed in none of the F1–F1 pairs at 2.94 Å and all of the Cl–Cl pairs at 3.92 Å", "energy_meV_per_magnetic_atom": -0.1}, {"order": "spins opposed in all of the F1–F1 pairs at 2.94 Å and all of the Cl–Cl pairs at 3.92 Å", "energy_meV_per_magnetic_atom": -0.1}, {"order": "parallel spins", "energy_meV_per_magnetic_atom": 0}]}, "structure": {"cell": {"a": 6.578, "b": 10.491, "c": 9.919, "beta": 98.52}, "sites": [["Na", "4e", 0, 0.0353, 0.25], ["Cl", "8f", 0.0565, 0.2593, 0.5616], ["F", "8f", 0.0331, 0.3707, 0.0563], ["F", "8f", 0.0569, 0.1374, 0.0498], ["F", "8f", 0.1711, 0.1382, 0.6792], ["F", "8f", 0.1818, 0.3787, 0.6688]], "relaxed_in": "r²SCAN", "starting_structure": "a calculated one from the Alexandria database"}, "ground_state": {"method": "r²SCAN", "program": "dft", "energy_above_hull_meV_per_atom": 71}, "notes_on_the_results": {"notes": ["By their coarse meshes of k-points, the list's energies can be several meV off.", "The magnetic order is undecided, since the lowest states are too close to rank with confidence. One of them has a net moment of 1.0 μB per formula unit, and the values are for another. Spins are parallel out to 1.70 Å, and opposed in half of the F1–F1 pairs at 2.94 Å and in none of the Cl–Cl pairs at 2.99 Å. Each spin is spread over several atoms or lies between them. The spin density's absolute value adds up to 1.09 μB per formula unit, and the moments within atomic spheres, without their signs, to 0.75. The state that counts as parallel spins has a net moment of 1.00 μB per formula unit.", "This is the lowest state found from 22 collinear starts. The list's distances and energies, per magnetic atom, are from rougher runs with fewer k-points, on the structure relaxed from parallel spins. With the full k-points, and relaxed only where that promised a gain, this state lies 0.1 meV per magnetic atom below parallel spins. Relaxing this order promised next to no gain, so its structure is the one to which the parallel start relaxed. In the rougher runs, an opposed order at −0.1 meV per magnetic atom has a gap in r²SCAN that is 0.08 eV wider than parallel spins'. The list leaves out the starts that lost their opposed spins, or that were compared only on other k-points, and some higher states. The atoms that count as magnetic here are all of the Cl and 1/4 of the F.", "Where a spin is spread over several atoms, as here, the gap in r²SCAN was typically about half of HSE06's in our tests."]}}